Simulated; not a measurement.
{"formula": "Co3Ni3Ir", "space_group": "P6_3/m", "property": "electric field gradients and quadrupole couplings", "method": {"name": "r²SCAN", "program": "our DFT code", "known_error": "These runs use our DFT code's usual PAW data, as the ground state did."}, "notes": ["The gradients are for atoms at rest. Vzz is the tensor's principal value of largest size. A coupling is the size of eQVzz/h, for the isotope's tabulated quadrupole moment Q (Stone, IAEA, INDC(NDS)-0833, 2021).", "Spin–orbit coupling is left out, which can move the gradients at and beside Ir. In our tests it moved some heavy elements' by next to nothing, and Bi's in Bi₂Se₃ by over half.", "The gradients are those of the magnetic state, whose order, uneven filling of the orbitals or slight distortion can give a site a gradient or an asymmetry that the structure's symmetry forbids. Where it makes a site's atoms differ, the largest is given. An NQR line leaves out the hyperfine field of that order, which would split it.", "The remaining notes are on the crystal's structure and ground state.", "r²SCAN puts the magnetic metals Cr, Fe and Co too low in energy beside many of their compounds, so one that has been made can seem unstable, most of all where that element is among its competing phases.", "The magnetic orders were compared without spin–orbit coupling, which is strong on Ir, and can change which is lowest.", "r²SCAN can give a metal moments that are too large, or that the real one lacks, and can choose the wrong order."], "caution": "Some of these results are doubtful; see the notes after them.", "structure": {"cell": {"a": 6.677, "c": 4.098}, "sites": [["Co", "6h", 0.4717, 0.0938, 0.25], ["Ni", "6h", 0.0424, 0.812, 0.25], ["Ir", "2c", "1/3", "2/3", 0.25]], "relaxed_in": "r²SCAN", "starting_structure": "a calculated one from the Alexandria database"}, "values": {"sites": {"Co": {"Vzz_1e21_V_per_m2": 3.99, "asymmetry": 0.23, "isotope": "59Co", "quadrupole_coupling_size_MHz": 40.5, "highest_NQR_line_MHz": 8.64}, "Ni": {"Vzz_1e21_V_per_m2": -1.01, "asymmetry": 0.02, "isotope": "61Ni", "quadrupole_coupling_size_MHz": 3.96, "highest_NQR_line_MHz": 1.98}, "Ir": {"Vzz_1e21_V_per_m2": -3.61, "asymmetry": 0.0, "Vzz_axis": "along c", "isotope": "191Ir", "quadrupole_coupling_size_MHz": 71.2, "highest_NQR_line_MHz": 35.6}}}, "ground_state": {"method": "r²SCAN", "program": "our DFT code", "energy_above_hull_meV_per_atom": 30, "magnetic_order": "ferromagnetic"}, "notes_on_the_results": {"notes": ["By Löwdin's projections in our DFT code, Ir's d orbitals hold 8.14 electrons, and dxy + dx²−y² − (dxz + dyz)/2 − dz² is 0.00, with z along the axis of Vzz. These counts move charge from anions to cations, so they compare only between sites with like neighbours, and to about 0.03 electron. A positive imbalance makes Vzz more positive, but uneven p orbitals, which aren't counted, often outweigh it.", "The gradient at Ir is less sure than the known error says.", "The gradient at Ni is less sure than the known error says. In our repeats of gradients over 0.3 × 10²¹ V/m² that passed our other checks, our DFT code's and VASP's sizes differed by over a quarter at 17 of 48 sites of Ni, against 4% of the sites of most other elements.", "At Co and Ni, a coarser mesh of k-points may change the gradient by up to a quarter, or by 0.04 × 10²¹ V/m² where it is small."]}, "run_times": {"this_property": ["Our DFT code, r²SCAN single point with electric field gradients (14 atoms, 1,600 k-points, spin-polarised): 3.8 min on 16 vCPUs (Intel Xeon).", "Our DFT code, r²SCAN single point with electric field gradients on a coarser k-mesh as a check (14 atoms, 768 k-points, spin-polarised): 69 s on 16 vCPUs (Intel Xeon).", "Our DFT code, r²SCAN single point (14 atoms, 768 k-points, spin-polarised): 1.8 min on 16 vCPUs (Intel Xeon).", "Together these used 1.8 vCPU-hours."]}}